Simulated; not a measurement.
{"formula": "YSc3Al4", "space_group": "Pmma", "property": "optical response and colour of a metal", "method": {"name": "r²SCAN", "program": "dft", "known_error": "In our tests on 21 metals, its reflectance near 633 nm missed the measured one by 4 percentage points in the median, but by 19 to 28 in copper, TiN and AuAl₂, and in an earlier test by 38 in VN."}, "notes": ["The spectrum is that of independent particles, without local fields or spin–orbit coupling. The free electrons' damping isn't calculated, but taken as 0.1 eV. The transitions between bands are smeared by 0.1 eV, and their lifetimes, which would smooth peaks and dips, are left out.", "A reflectance is a flat surface's at normal incidence, and the colour is that of its mirror reflection in daylight. They and ε are means over polarisations. The film is free-standing and has that mean ε, and the sunlight is AM1.5G. The sphere is far smaller than the wavelength, and a value for a range is a mean over photon energy.", "The lowest plasmon is taken as the first energy at which ε₁ rises through zero with an ε₂ under 2, or under 5 if that zero is sharp. The strongest peak of energy loss can lie far higher. Over 8 eV ε₁ often grazes zero, so the plasmon can be many eV wide, and another zero could have counted. Its energy hasn't been tested against measurement."], "values": {"unscreened_plasma_energy_of_free_electrons_eV": 2.9, "least_unscreened_plasma_energy_over_polarisations_eV": 2.72, "polarisation_of_plasmon_and_onset": "along b", "lowest_plasmon_eV": 14.27, "interband_onset_eV": null, "reflectance_percent": {"450 nm": 53, "550 nm": 54, "633 nm": 56, "650 nm": 55}, "permittivity_at_633_nm": {"ε1": 0.63, "ε2": 23}, "interband_ε2": {"0.5 eV": 34, "0.75 eV": 35, "1 eV": 31, "1.25 eV": 28, "1.5 eV": 27, "2 eV": 23, "3 eV": 15, "5 eV": 6.9}, "colour_CIELAB": {"L*": 78, "a*": 1, "b*": 1, "C*": 2}, "sunlight_absorbed_by_an_opaque_piece_percent": 44, "daylight_through_a_10_nm_film_percent": 22, "width_of_hyperbolic_range_eV": 0.0, "absorption_of_a_small_sphere_in_water_um2_per_um3": {"400 to 700 nm": 14, "700 to 1350 nm": 4.7}, "mean_interband_ε2_from_800_to_2500_nm": 31}, "structure": {"cell": {"a": 9.815, "b": 6.426, "c": 5.149}, "sites": [["Y", "2a", 0, 0, 0], ["Sc", "2b", 0, 0.5, 0], ["Sc", "2e", 0.25, 0, 0.4022], ["Sc", "2f", 0.25, 0.5, 0.3731], ["Al", "4h", 0, 0.2669, 0.5], ["Al", "4k", 0.25, 0.2678, 0.8648]], "relaxed_in": "r²SCAN", "starting_structure": "a calculated one from the Alexandria database"}, "ground_state": {"method": "r²SCAN", "program": "dft", "energy_above_hull_meV_per_atom": 32, "magnetic_order": "none"}, "notes_on_the_results": {"notes": ["The free electrons' plasma energy is 2.90 eV (2.7 along a, 3.1 along b and 2.9 along c). The plasmon is given for light polarised along b, where the crystal conducts best. That polarisation's ε₁ first rises through zero at 0.57 eV, but with an ε₂ of 31 that is too damped to count as a plasmon. The lowest zero that is sharp, or has little loss, is the plasmon at 14.27 eV.", "Up to 8 eV, the mean ε₂ of the transitions between bands has a local peak of 9.0 at 5.8 eV. For light polarised along b, the ε₂ of the transitions between bands is already over 1 at 0.3 eV, the lowest energy that is looked at, so no onset is given. A clear window, in which it stays under 1 just above the plasmon, is looked for only where the plasmon lies under 5 eV.", "At 633 nm, by axis, ε is −0.28 + 21i along a, −0.44 + 26i along b and 2.6 + 23i along c. Depending on the polarisation, it reflects 54% along a, 58% along b and 54% along c, a contrast of 4 points.", "The absorption of a small sphere of it in water has no strong, clear peak between 0.5 and 5 eV, but rises to 66 μm² per μm³ by 5 eV. The sphere's plasmon needs ε₁ near −3.5 and a small ε₂.", "From 1.88 eV to 2.63 eV, ε₁ is negative for one polarisation and positive for another, and that is the widest of several such stretches. But to count as hyperbolic it has to be larger in size than ε₂ in both, and no such range is 0.05 eV wide. Within that stretch it comes nearest at 2.48 eV, where ε is 1.4 + 18i along a, −1.3 + 17i along b and −1.8 + 18i along c."]}, "run_times": {"this_property": ["r²SCAN single point with independent-particle optics (16 atoms, 180 k-points, 90-point k-mesh for the optics, 191 bands, k·p interpolation between the k-points): 2.5 min on 4 vCPUs (AMD EPYC)."]}}